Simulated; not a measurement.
{"formula": "KSnBrF2", "space_group": "P2_1/m", "property": "Bader charges", "method": {"name": "r²SCAN+rVV10, with Bader's analysis of the density", "program": "our DFT code", "known_error": "In our tests on over 100 crystals, our DFT code's and VASP's mean charges of an element differed by 0.01 e in the median, and by about 0.3 e at most, in perchlorates, where our DFT code's match a calculation with all the electrons."}, "notes": ["A Bader charge is not an oxidation state: in a salt it's usually smaller, and in an alloy it also counts how the atoms share the space.", "Our own script averages the atoms' charges, and gives any maximum of the density on a bond between two like atoms of a non-metal or metalloid to those atoms.", "The values leave out spin–orbit coupling.", "The remaining notes are on the crystal's structure and ground state.", "The gap of a halide in r²SCAN+rVV10 is typically 25 to 35% too narrow, by our tests."], "structure": {"cell": {"a": 6.869, "b": 4.318, "c": 8.057, "beta": 99.53}, "sites": [["K", "2e", 0.1839, 0.25, 0.4082], ["Sn", "2e", 0.2016, 0.25, 0.9165], ["Br", "2e", 0.6192, 0.25, 0.3084], ["F", "2e", 0.9472, 0.25, 0.0663], ["F", "2e", 0.9967, 0.25, 0.701]], "relaxed_in": "r²SCAN+rVV10", "starting_structure": "a calculated one from the Alexandria database"}, "values": {"mean_charges_e": {"K": 0.87, "Sn": 1.51, "Br": -0.75, "F": -0.81}, "mean_basin_volumes_Å3": {"K": 20.0, "Sn": 25.2, "Br": 40.5, "F": 14.8}}, "ground_state": {"method": "r²SCAN+rVV10", "program": "our DFT code", "energy_above_hull_meV_per_atom": 19, "magnetic_order": "none"}, "notes_on_the_results": {"notes": ["The basins leave out 2% of the cell, where the density is under 0.001 electrons per bohr³."]}, "run_times": {"this_property": ["Our DFT code, r²SCAN+rVV10 single point with Bader charges (10 atoms, 168 k-points): 10 s on 16 vCPUs (Intel Xeon)."]}}